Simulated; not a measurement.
{"stack_from_the_bottom_up": "Ru(0001) | Hf-terminated Hf2Si(110)", "subject": "The electrical resistance and the adhesion of a clean, sharp join of two conductors, as at the floor of a via in a chip's wiring.", "series": ["Sharp joins with Ru(0001) (what changes is the other conductor, and with it the match of the lattices)", "Sharp joins with Hf-terminated Hf2Si(110) (what changes is the other conductor, and with it the match of the lattices)"], "method": {"structure": "Plane-wave PAW r²SCAN in our DFT code, at 0 K, with a smooth cutoff centred on 450 eV and no spin–orbit coupling. The slab has 34 atoms and 25 Å², with vacuum beyond it and a dipole correction. Its crystals share one plane lattice, at which each bulk was relaxed along the normal. Each lead's outer planes keep that bulk's spacing, and the upper ones move as one block. The rest was relaxed with 28 k-points in the plane and 0.2 eV of Gaussian smearing, without spin.", "search": "The learned potentials PET-MAD-XS and PET-MAD proposed forms, in 495 relaxations and short anneals. Those varied each crystal's translation and twin, and the number of each lead's atoms at its face (by whole formula units), which come from or go to its bulk. 2 of 2 independent searches ended within 0.01 J/m² of PET-MAD's lowest. r²SCAN relaxed 4 forms, and the lowest that kept both leads' crystals whole is given. The faces, their terminations and orientation, and the repeat were chosen, and not searched. Each material's atoms were kept near their own face, so deeper mixing and reaction weren't tried.", "resistance": "Landauer transmission at zero bias between two semi-infinite perfect crystals, from plane-wave PAW DFT in our DFT code, in r²SCAN, PBEsol, LAK (the meta-GGA of Lebeda, Aschebrock and Kümmel) and PBEsol+SOC (with spin–orbit coupling), all on one structure. The junction's potential comes from a slab of 69 atoms, with about 15 Å or more of each crystal, k-points that span 38 Å or more, a Gaussian smearing of 0.1 eV and no search for lower electronic states. Each crystal's potential comes from a bulk run of its own. The plane waves fade out smoothly around 450 eV in r²SCAN, 360 eV in PBEsol, 570 eV in LAK and 360 eV in PBEsol+SOC. The conductance per area, G, is averaged over the electrons' energies at 300 K, with the atoms at rest, and is summed over 1,896 inequivalent k-points in r²SCAN, which the program refined. With G₁ and G₂ the perfect crystals' ballistic conductances, the specific resistance is 1/G − (1/G₁ + 1/G₂)/2, a formula that takes the arriving electrons' directions to be randomised. 1 fΩ m² is 10⁻¹⁵ Ω m².", "adhesion": "The work of adhesion parts two materials. A bare lead is left with a perfect, pure face, for which any atoms come from or go to its bulk. Each half keeps the stack's plane lattice, and was shaken and relaxed by r²SCAN, with no search for reconstructions. The energies are single points with 70 k-points and 0.15 eV of smearing, extrapolated to none, each with a search for lower electronic states, which tries other magnetic orders in r²SCAN only. PBEsol and RPBE use r²SCAN's structures, scaled evenly to their own mean volume of the two leads."}, "checks_and_errors": {"resistance": "This method missed its lab check. On sharp joins of 27 pairs of elemental metals, the main method differed from the resistances measured in cold, mostly sputtered multilayers by a factor of 1.8 on average, with 16 too high, and several off by over threefold. A magnet counted by a quarter of the sum of its two spins' resistances. Without the 4 pairs that mix most in those samples the mean factor was 1.6. Where two pairs' measurements differ by over 75%, it ordered them rightly 83% of the time. Through a layer of h-BN it was many orders of magnitude under the one measurement, whose transferred sheet may not have been in clean contact. We found no usable measurement for a conducting liner, a residue or a compound's join. As a second code, SIESTA with TBtrans repeated 88 of our smaller junctions in PBEsol, on the same structures and by the same formula. Of those, 53 had a liner or residue, and 81 were drawn at random. It gave no result on 2 more. It hadn't finished 2 more. Our DFT code's whole resistance differed from SIESTA's by a median 1.9%, and by at most 17%.", "adhesion": "Works of adhesion missed our lab check, on 12 similar pairs, nearly all with Cu. Clean cells at 0 K differed from the measurements, most of which were made hot, by 99% of their size on average (10 too high).", "our_tests_of_these_stacks": "In 12 stacks, longer leads with refined k-points moved the resistance by under 4%, but by 9% through graphene. In eight, denser k-points moved the work by under 1%. Relaxing 4 Å more of each lead moved the work by up to 3%, and the resistance by up to 4% in six joins and by 5, 9 and 21% through three crystalline films. In 12 joins drawn at random, a search of twice the effort from another seed found a form over 0.01 J/m² lower once, by 0.02 J/m². Another orientation can change both values far more. ", "limits": "A real join is often rough, mixed or contaminated. A small repeat has no widely spaced misfit dislocations, and fixes the crystals' orientation and strain."}, "layers_in_r²SCAN": {"lower Ru": {"crystal": "hcp", "surface_cells": 4, "principal_strains_in_the_plane_percent": [-0.5, -2.2], "strain_along_the_normal_percent": 0.7}, "upper Hf2Si": {"crystal": "CuAl2 type", "surface_cells": 1, "principal_strains_in_the_plane_percent": [2.3, 0.5], "strain_along_the_normal_percent": -0.8, "least_angle_between_its_closest_rows_and_those_of_the_crystal_below_deg": 27}, "atoms_added_to_the_lower_and_the_upper_lead's_perfect_face": [-2, 0]}, "resistance": {"by_method": {"r²SCAN": {"specific_resistance_fOhm_m2": 5.36, "conductance_per_fOhm_m2": 0.1348, "perfect_crystal's_ballistic_conductance_per_fOhm_m2": {"lower Ru": 1.71, "upper Hf2Si": 0.283}, "percent_of_channels_reflected": {"lower Ru": 92.1, "upper Hf2Si": 52.3}, "percent_that_must_reflect_for_want_of_a_channel_at_the_same_wavevector_of_this_cell": {"lower Ru": 84.0, "upper Hf2Si": 2.0}, "program's_estimate_of_the_k_sum's_error_in_the_conductance_percent": 0.8}, "PBEsol": {"specific_resistance_fOhm_m2": 4.93, "conductance_per_fOhm_m2": 0.1453, "perfect_crystal's_ballistic_conductance_per_fOhm_m2": {"lower Ru": 1.7, "upper Hf2Si": 0.301}, "percent_of_channels_reflected": {"lower Ru": 91.4, "upper Hf2Si": 51.7}, "percent_that_must_reflect_for_want_of_a_channel_at_the_same_wavevector_of_this_cell": {"lower Ru": 83.0, "upper Hf2Si": 2.0}, "change_in_the_resistance_on_every_other_k_point_percent": 0.9}, "LAK": {"specific_resistance_fOhm_m2": 5.6, "conductance_per_fOhm_m2": 0.1292, "perfect_crystal's_ballistic_conductance_per_fOhm_m2": {"lower Ru": 1.72, "upper Hf2Si": 0.271}, "percent_of_channels_reflected": {"lower Ru": 92.5, "upper Hf2Si": 52.2}, "percent_that_must_reflect_for_want_of_a_channel_at_the_same_wavevector_of_this_cell": {"lower Ru": 84.0, "upper Hf2Si": 1.0}, "program's_estimate_of_the_k_sum's_error_in_the_conductance_percent": 0.8}, "PBEsol+SOC": {"specific_resistance_fOhm_m2": 5.04, "conductance_per_fOhm_m2": 0.1428, "perfect_crystal's_ballistic_conductance_per_fOhm_m2": {"lower Ru": 1.68, "upper Hf2Si": 0.3}, "percent_of_channels_reflected": {"lower Ru": 91.5, "upper Hf2Si": 52.4}, "percent_that_must_reflect_for_want_of_a_channel_at_the_same_wavevector_of_this_cell": {"lower Ru": 83.0, "upper Hf2Si": 3.0}, "change_in_the_resistance_on_every_other_k_point_percent": 3.6}}, "range_across_methods_as_percent_of_their_mean": 12.9, "what_it_adds_to_a_via_of_10_by_10_nm_in_r²SCAN_ohm": 53.6, "specific_resistance_if_the_join_scattered_every_electron_at_random_from_r²SCAN's_leads_fOhm_m2": 2.06}, "adhesion": {"lower Ru | upper Hf2Si": {"work_of_adhesion_J_m2": {"r²SCAN": 4.44, "PBEsol": 4.54, "RPBE": 3.75}, "work_functions_of_the_parted_faces_in_r²SCAN_eV": {"lower half": 5.02, "upper half": 3.22}}}, "with_copper_for_comparison": {"Cu(111) | Ru(0001)": {"specific_resistance_fOhm_m2": {"r²SCAN": 1.05, "PBEsol": 1.06, "LAK": 1.04}, "work_of_adhesion_J_m2": {"r²SCAN": 3.33, "PBEsol": 3.56, "RPBE": 2.57}}, "Cu(111) | Hf-terminated Hf2Si(110)": {"specific_resistance_fOhm_m2": {"r²SCAN": 3.8, "PBEsol": 3.64, "LAK": 3.89, "PBEsol+SOC": 3.66}, "work_of_adhesion_J_m2": {"r²SCAN": 3.11, "PBEsol": 3.28, "RPBE": 2.42}}}, "bonds_and_charges_in_r²SCAN": {"lower Ru | upper Hf2Si": {"spacing_of_the_two_first_layers_A": 0.4, "their_ranges_of_heights_A": [0.02, 0.0], "pairs_of_the_two_materials": {"Ru-Si": {"shortest_A": 2.38, "within_3.07_A": {"per_nm2": 16.2, "mean_A": 2.41}}, "Ru-Hf": {"shortest_A": 2.81, "within_3.48_A": {"per_nm2": 48.7, "mean_A": 3.08}}}, "atoms_at_the_interface": {"lower Ru": {"Ru": {"atoms": 2, "mean_hirshfeld_moment_muB": 0.0}}, "upper Hf2Si": {"Hf": {"atoms": 1, "mean_hirshfeld_moment_muB": 0.0}}}}, "the leads' deeper relaxed planes": {"lower Ru": {"Ru": {"atoms": 8, "mean_hirshfeld_moment_muB": 0.0}}, "upper Hf2Si": {"Hf": {"atoms": 4, "mean_hirshfeld_moment_muB": 0.0}, "Si": {"atoms": 2, "mean_hirshfeld_moment_muB": 0.0}}}}, "notes": ["The first layers of the lower Ru and the upper Hf2Si interlock, with mean heights under 0.5 Å apart, so that interface has one mixed layer.", "r²SCAN found moments of up to 0.4 μB in the stack and 0.4 μB in the upper half, counting the slab's far faces. The other methods' single points lost them, so those moments may be an artefact of r²SCAN."], "structure": {"about": "The relaxed slab. Its first 8 atoms and its next 7 are perfect crystal, which the lower and the upper lead continue.", "cell_A": [[5.3586, 0.0, 0.0], [-2.7472, 4.6002, 0.0], [0.0, 0.0, 35.0]], "atoms_A": [["Ru", 0.003, -0.002, 8.647], ["Ru", -1.371, 2.298, 8.647], ["Ru", 2.682, -0.002, 8.647], ["Ru", 1.309, 2.298, 8.647], ["Ru", -1.399, 3.835, 6.5], ["Ru", -0.026, 1.535, 6.5], ["Ru", 1.28, 3.835, 6.5], ["Ru", 2.654, 1.535, 6.5], ["Hf", 3.31, 1.137, 22.225], ["Hf", -2.012, 4.157, 23.677], ["Hf", 0.526, 2.717, 23.677], ["Hf", 3.31, 1.137, 25.129], ["Si", 1.936, 3.437, 25.977], ["Si", 0.631, 1.137, 25.977], ["Hf", -0.743, 3.437, 26.824], ["Ru", -1.849, 4.156, 15.056], ["Ru", 0.377, 2.711, 15.073], ["Ru", 5.253, 0.065, 12.875], ["Ru", -1.37, 2.327, 12.983], ["Ru", -0.057, 4.564, 12.994], ["Ru", 1.356, 2.28, 12.831], ["Ru", -1.415, 3.844, 10.781], ["Ru", -0.037, 1.546, 10.77], ["Ru", 1.265, 3.846, 10.77], ["Ru", 2.674, 1.524, 10.767], ["Hf", 3.292, 1.155, 15.469], ["Si", 1.941, 3.448, 16.783], ["Si", 0.624, 1.127, 16.837], ["Hf", -0.739, 3.436, 17.596], ["Hf", 2.036, 1.87, 19.1], ["Hf", 4.579, 0.406, 19.105], ["Hf", -0.743, 3.436, 20.539], ["Si", 0.631, 1.136, 21.389], ["Si", 1.936, 3.437, 21.391]]}, "run_times": ["r²SCAN relaxation of a bulk crystal, in our DFT code (2 atoms): 7 s on 8 vCPUs (AMD EPYC).", "r²SCAN relaxation of a bulk crystal, in our DFT code (6 atoms): 24 s on 16 vCPUs (Intel Xeon).", "r²SCAN relaxation of the bulk crystals on their common plane lattice, in our DFT code (6 atoms): 88 s on 16 vCPUs (Intel Xeon).", "search for the stack's forms with the learned potentials PET-MAD-XS and PET-MAD, 2 runs (34 atoms): 265 to 295 s each on 16 vCPUs (AMD EPYC).", "r²SCAN relaxation of the stack, in our DFT code, 4 runs (34 to 35 atoms): 168 to 352 s each on 16 vCPUs (AMD EPYC, Intel Xeon).", "r²SCAN single point of a strained bulk crystal, in our DFT code (2 atoms): 145 s on 16 vCPUs (Intel Xeon).", "r²SCAN single point, in our DFT code, 3 runs (16 to 34 atoms): 239 to 1,114 s each on 16 vCPUs (AMD EPYC, Intel Xeon).", "r²SCAN relaxation of one of the parted halves, in our DFT code, 2 runs (16 to 20 atoms): 36 s each on 16 vCPUs (Intel Xeon).", "PBEsol relaxation of a bulk crystal, in our DFT code (2 atoms): 10 s on 8 vCPUs (AMD EPYC).", "PBEsol relaxation of a bulk crystal, in our DFT code (6 atoms): 25 s on 16 vCPUs (Intel Xeon).", "PBEsol single point, in our DFT code, 3 runs (16 to 34 atoms): 79 to 390 s each on 16 vCPUs (AMD EPYC, Intel Xeon).", "RPBE relaxation of a bulk crystal, in our DFT code (2 atoms): 7 s on 8 vCPUs (AMD EPYC).", "RPBE relaxation of a bulk crystal, in our DFT code (6 atoms): 29 s on 16 vCPUs (Intel Xeon).", "RPBE single point, in our DFT code, 3 runs (16 to 34 atoms): 100 to 614 s each on 16 vCPUs (AMD EPYC, Intel Xeon).", "PBEsol single point of a strained bulk crystal, in our DFT code (2 atoms): 41 s on 16 vCPUs (Intel Xeon).", "RPBE single point of a strained bulk crystal, in our DFT code (2 atoms): 46 s on 16 vCPUs (Intel Xeon).", "r²SCAN transmission in our DFT code, 2 runs (69 atoms): 2,003 to 2,701 s each on 16 vCPUs (AMD EPYC, Intel Xeon).", "PBEsol transmission in our DFT code (69 atoms): 884 s on 16 vCPUs (Intel Xeon).", "LAK transmission in our DFT code, 2 runs (69 atoms): 1,757 to 4,607 s each on 16 vCPUs (Intel Xeon).", "PBEsol+SOC transmission in our DFT code (69 atoms): 140 s on one H100."]}